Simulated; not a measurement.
{"formula": "KCuF3", "space_group": "I4/mcm", "property": "the optical frequencies, with the atoms that move in each", "method": {"name": "lattice dynamics at Γ, starting from the crystal as relaxed in r²SCAN+rVV10", "program": "our DFT code", "run_in": "r²SCAN+rVV10", "as_run": ["Our DFT code calculated the vibrations at Γ from displacements in r²SCAN+rVV10, for the relaxed crystal, in its magnetic order."], "in_general": "The harmonic frequencies at the zone centre of the primitive cell are calculated in the ground state's own method and magnetic order, for a metal or an insulator. They leave out the longitudinal shift, anharmonicity and the rest of the zone, so they can't show that a crystal is stable. Against 15 or more crystals' measurements, r²SCAN's and HSE06's highest frequency was typically 2 or 3% off, more if soft. Our DFT code gives the force constants, or VASP the forces on displaced atoms, from which our own scripts take them. The scripts impose the crystal's symmetry and the acoustic sum rule, and find the modes."}, "notes": ["Our DFT code calculated the vibrations at Γ from displacements in r²SCAN+rVV10, for the relaxed crystal, in its magnetic order."], "structure": {"cell": {"a": 5.778, "c": 7.793}, "sites": [["K", "4a", 0, 0, 0.25], ["Cu", "4d", 0, 0.5, 0], ["F", "4b", 0, 0.5, 0.25], ["F", "8h", 0.2306, 0.7306, 0]], "relaxed_in": "r²SCAN+rVV10", "starting_structure": "a measured one from the Crystallography Open Database"}, "values": {"lowest_optical_vibration_at_Γ_in_cm⁻¹": 58, "highest_vibration_at_Γ_without_the_longitudinal_shift_in_cm⁻¹": 502}, "notes_on_the_results": {"notes": ["Optical vibrations at Γ in cm⁻¹, each with the element that has the largest share of its kinetic energy: 58 (×2, 99% F), 82 (100% F), 133 (×2, 99% K), 133 (×2, 73% K), 135 (75% K), 142 (100% K), 171 (×2, 76% F), 187 (92% F), 206 (×2, 60% Cu), 222 (100% F), 241 (72% F), 241 (×2, 63% F), 251 (×2, 100% F), 278 (100% F), 294 (92% Cu), 360 (100% F), 499 (×2, 71% F), 500 (84% F), 502 (100% F). In a polar crystal these are the transverse frequencies.", "Each element's frequency in cm⁻¹, if one of its atoms moved in every primitive cell, all in step, with the other atoms held, as a root mean square over sites and directions: K 127, Cu 257 and F 284. The root mean square of all the frequencies at Γ, with the three acoustic ones as zero, is 255 cm⁻¹."]}, "run_times": {"this_calculation": ["Our DFT code, r²SCAN+rVV10 finite-difference Γ-point phonons with their ground state, 2 runs (20 atoms, spin-polarised): 21 min (96 k-points) and 25 min (360 k-points) on 16 vCPUs (Intel Xeon)."]}}